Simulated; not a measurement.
{"formula": "La7GeP5", "space_group": "Cmcm", "property": "relaxed structure and formation energy", "method": {"name": "r²SCAN+rVV10", "program": "dft"}, "notes": ["A learned potential took the relaxation's first steps, and DFT finished it. No distortion of lower symmetry was looked for, except any that an order of spins or orbitals brings, so the crystal may be unstable against one.", "The hull is built from a list of measured and predicted phases of these elements, in the same method. Most of those were relaxed by a learned potential and then loosely by DFT, which in a few left the potential's cell as it was.", "The states at the Fermi level are averaged over about 0.1 eV.", "A label such as La1 counts that element's sites, in the structure's order.", "The formation energy is relative to double hcp La, diamond Ge and black P (measured enthalpies usually start from red P or else from white P, which lies higher).", "Our list of phases has no other structure of this formula, so none was compared.", "r²SCAN+rVV10 can give a metal moments that are too large, or that the real one lacks, and can choose the wrong order."], "caution": "Some of these results are doubtful; see the notes after them.", "values": {"formation_energy_eV_per_atom": -1.586, "energy_above_hull_meV_per_atom": 0, "cohesive_energy_eV_per_atom": 5.54, "band_gap_eV": 0.0, "states_at_fermi_level_per_eV_per_atom": 0.24, "unenhanced_sommerfeld_coefficient_mJ_per_K2_per_mol_of_atoms": 0.58, "density_g_per_cm3": 5.29, "volume_Å3_per_atom": 28.95, "magnetic_order": "ferromagnetic", "kind_of_order_is_decided_in_this_method": false, "net_moment_μB_per_formula_unit": 0.78, "dimensions_of_bonding": 3, "is_polar": false, "nearest_neighbours_Å": {"La–P": 2.88, "La–Ge": 3.07}, "neighbours": {"La1": "2 P at 2.94 Å and 2 Ge at 3.07 Å [LaP₂Ge₂, with angles of 88, 108 and 129°]", "La2": "5 P (1 at 2.94, 2 at 3.00 and 2 at 3.01 Å) and 1 Ge at 3.95 Å [LaP₅ square pyramid]", "La3": "3 P (1 at 2.88 and 2 at 2.98 Å), 2 Ge at 3.25 Å and 1 La at 3.68 Å", "La4": "6 P (2 at 3.01 and 4 at 3.03 Å) [LaP₆ octahedron]", "Ge": "8 La (2 at 3.07, 4 at 3.25 and 2 at 3.95 Å)", "P1, P2 and P3": "6 La at 2.88 to 3.03 Å"}, "lowest_mixture_of_other_formulas": [{"formula": "La6GeP4", "space_group": "Cmcm", "share_of_atoms": 0.846, "formation_energy_eV_per_atom": -1.538, "structure_is_from": "Alexandria"}, {"formula": "LaP", "space_group": "Fm-3m", "share_of_atoms": 0.154, "formation_energy_eV_per_atom": -1.819, "structure_is_from": "the Materials Project"}], "energy_above_that_mixture_meV_per_atom": -5}, "structure": {"cell": {"a": 4.272, "b": 14.004, "c": 25.162}, "sites": [["La", "4c", 0, 0.4556, 0.25], ["La", "8f", 0, 0.0879, 0.6062], ["La", "8f", 0, 0.1829, 0.1769], ["La", "8f", 0, 0.363, 0.5354], ["Ge", "4c", 0, 0.7982, 0.25], ["P", "4a", 0, 0, 0], ["P", "8f", 0, 0.2736, 0.0741], ["P", "8f", 0, 0.4533, 0.6448]], "relaxed_in": "r²SCAN+rVV10", "before_relaxation": {"source": "a calculated one from the Alexandria database", "space_group": "Cmcm", "cell": {"a": 4.275, "b": 14.039, "c": 25.116}, "sites": [["La", "4c", 0, 0.4526, 0.25], ["La", "8f", 0, 0.0885, 0.6058], ["La", "8f", 0, 0.1825, 0.1758], ["La", "8f", 0, 0.3634, 0.5352], ["Ge", "4c", 0, 0.7978, 0.25], ["P", "4a", 0, 0, 0], ["P", "8f", 0, 0.2733, 0.0739], ["P", "8f", 0, 0.4539, 0.6457]]}}, "notes_on_the_results": {"notes": ["Through its 2 to 6 P, each La shares edges with 0 to 12 La, and corners with 6 to 10 La (La–P–La 91 to 180°). That count leaves out Ge.", "The relaxed crystal is itself among the listed phases, one from Alexandria.", "The magnetic order is undecided, since a rougher run with opposed spins, which are slight within the atomic spheres, ended near or below parallel spins and wasn't followed up."], "on_the_method": {"known_error": "On compounds with a large volume per atom in our tests, it missed measured formation enthalpies by 0.06 eV per atom and volumes by 1.7% on average. Its competing phases and elements may have used any of our builds. Put on one zero, their energies agreed within 0.13 meV per atom in nine of ten, but about one magnetic run in fifty ended in another state."}}, "run_times": {"relaxation_and_ground_state": ["The learned potential PET-MAD, first guess at the structure, which DFT may not use (26 atoms): 11 s on 4 vCPUs (Intel Xeon).", "r²SCAN+rVV10 single point, 9 runs: from 12 s (26 atoms, 48 k-points, light settings) to 81 s (26 atoms, 160 k-points, spin-polarised) on 16 vCPUs (AMD EPYC), summing to 5.6 min.", "r²SCAN+rVV10 relaxation, 2 runs (26 atoms, 54 k-points): 44 s (6 steps) and 71 s (spin-polarised, 5 steps) on 16 vCPUs (AMD EPYC).", "r²SCAN+rVV10 single point with band energies (26 atoms, 160 k-points, bands at 86 k-points, spin-polarised): 3.0 min on 16 vCPUs (AMD EPYC).", "Together these used 2.8 vCPU-hours."]}}